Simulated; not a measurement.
{"property": "how strain changes a hop's barrier", "host": "wurtzite BeO", "formula": "BeO", "defect": "an interstitial F", "symbol": "F_i", "method": "Plane-wave PAW DFT, in a supercell of 224 sites with one k-point away from Γ, Gaussian smearing of 0.01 eV and no symmetry, at 0 K and without vibrations, dispersion or spin–orbit coupling. The starts are the lowest form and the highest saddle of the lowest path for long-range travel that a search with elastic bands had found in r²SCAN, without strain and with an older build. r²SCAN relaxed the atoms to 0.005 eV/Å without strain, and to 0.01 at each strain of the series. The saddle, to twice those forces, came from a minimum-mode search that tested its curvature and order once but not its ends, and was mostly followed by relaxations across that mode and our own Newton steps along it. HSE06, PBEsol and DD-r²SCAN each moved the atoms again, without strain. Each method has its own lattice and elastic constants, and its cutoff's middle is 570 eV in r²SCAN, 510 eV in HSE06, 510 eV in PBEsol and 570 eV in DD-r²SCAN. DD-r²SCAN is a dielectric-dependent global hybrid on r²SCAN, whose 33.8% of exact exchange is the inverse of r²SCAN's optical permittivity. Each relaxed cell was searched for lower electronic states. A strained one starts from the unstrained structure and magnetic order, so another form may come lower under strain. Dipoles come from the stress less the perfect supercell's, averaged over the defect's own symmetry. Charged formation energies have Kumagai and Oba's correction, with r²SCAN's static permittivity and its slope in the strain. Their dipoles take the band edge's own slope, in place of the program's estimated offset. A barrier is a plain difference of energies.", "known_error": "This kind missed its check against measurements. The main methods missed five measured migration volumes, all small, by 93% of their mean size on average. Only one was in a host with a gap, germanium, where r²SCAN has the right sign but over twice the size. No saddle's anisotropy was checked. A migration volume can depend on the supercell's size, mostly in oxides and Ge. In r²SCAN a larger supercell changed 13 of 77 migration volumes by over 10% and 0.5 Å³, with a median of 19% among those. Ten of them were among the 32 in oxides, and two among the five in Ge.", "definitions": "Strain and stress are positive in tension. The conventional cell's a lies along x and its b in the plane of x and y, and tensors are listed as xx, yy, zz, yz, xz and xy. The elastic dipole is minus the formation energy's slope in the strain, with the atoms' chemical potentials fixed. The relaxation volume is that energy's slope in the pressure, where 1 Å³ is 6.24 meV/GPa. It's the crystal's change of volume at a fixed number of sites. An atom's listed neighbours are only its nearest, and may leave out bonds that are over about a tenth longer. A charged defect's values depend on where its electrons go, and have the Fermi level tied to the valence band's top unless they name the conduction band. Where a strain splits either edge, dipoles and slopes take its mean. The barrier is the saddle's energy over the lowest form's, which needn't lie beside it, and leaves out the defect's formation. The migration dipole is the saddle's less the mean over the lowest form's orientations, and a positive migration volume means that pressure raises the barrier. Under biaxial strain the crystal is a film on the named plane with a free face, and under uniaxial stress a bar along the named direction with free sides, both by linear elasticity. Slopes are for the printed orientation under each equivalent plane or direction. The series takes at each sign the one that lowers the energy most, as if the defect could turn, and does so for the form and the saddle separately, so it gives the easiest copy of this hop, which needn't be enough for long-range travel. The barrier's slopes hold only while a strain splits the lowest form's orientations by less than kT.", "notes": ["In its lowest form the added F has taken a site of O, and the lattice nearby has made room for the O that it ousted.", "Another form lay within 0.15 eV of the lowest, and could fall below it under strain.", "Another path's top lay within 0.15 eV of this saddle, and could come lower under strain.", "This charge needn't be the stable one at a given Fermi level.", "At a biaxial strain of -2% in r²SCAN, the lowest form may have changed its form, as an atom moved 0.39 Å and its energy is 37 meV lower than the stresses account for.", "PBEsol has no value for the saddle, since its spin was shared out differently.", "DD-r²SCAN has no value for the saddle, since its spin was shared out differently.", "In r²SCAN the search for lower electronic states lowered the saddle by 0.03 eV, and the values are for that lower state."], "host_crystal": {"space_group": "P6_3mc", "a_b_c_Å": {"r²SCAN": [2.691, 2.691, 4.371], "HSE06": [2.684, 2.684, 4.357], "PBEsol": [2.692, 2.692, 4.371], "DD-r²SCAN": [2.669, 2.669, 4.333]}, "volume_per_atom_Å3": {"r²SCAN": 6.85, "HSE06": 6.8, "PBEsol": 6.86, "DD-r²SCAN": 6.68}, "bulk_modulus_GPa": {"r²SCAN": 225, "HSE06": 228, "PBEsol": 217, "DD-r²SCAN": 240}, "elastic_constants_in_r²SCAN_GPa": {"C11": 462, "C12": 125, "C13": 87, "C33": 501, "C44": 149, "C66": 168}, "band_gap_eV": {"r²SCAN": 8.56, "HSE06": 9.65, "PBEsol": 7.52, "DD-r²SCAN": 12.01}, "gap_under_pressure_meV_per_GPa": {"r²SCAN": 49.3, "HSE06": 50.0, "PBEsol": 48.1, "DD-r²SCAN": 50.8}}, "lowest_form": {"charge": 1, "net_spin_μB": 0, "structure_in_r²SCAN": {"point_group_within_0.1_Å": "m", "in_words": "One F has 3 Be at 1.67 to 1.75 Å, and lies 0.35 Å from a site of O, which in the perfect crystal has 4 neighbours at a mean 1.65 Å. One O has 1 O at 1.42 Å and 3 Be at 1.61 to 1.75 Å, and lies 0.63 Å from a site of O, which in the perfect crystal has 4 neighbours at a mean 1.65 Å. One O lies between the sites, with 1 O at 1.42 Å and 2 Be at 1.54 to 1.57 Å. The host's other largest moves are Be by 0.35 Å.", "nearest_atoms_Å": ["O -0.03 0.02 0.42", "F -1.06 0.61 -1.43", "O 1.09 -0.63 1.00", "Be 0.85 -0.49 -0.73", "Be -1.05 0.60 1.46", "Be 2.12 0.49 1.54", "Be 0.64 -2.08 1.54", "Be -0.84 0.48 -3.08", "Be -0.85 2.18 -0.69", "Be -2.31 -0.35 -0.69"]}, "Bader_charges_and_volumes_in_r²SCAN": "F -0.93 e and 10.4 Å³; O -0.94 e and 9.1 Å³; O -0.88 e and 9.3 Å³; the perfect host's Be +1.76 e and 1.4 Å³; the perfect host's O -1.76 e and 12.3 Å³", "elastic_dipole_eV": {"r²SCAN": [23.3, 14.9, 15.1, -1.4, 2.4, -7.3], "HSE06": [23.3, 15.1, 15.2, -1.4, 2.4, -7.1], "PBEsol": [22.0, 14.2, 15.3, -1.2, 2.1, -6.7], "DD-r²SCAN": [24.0, 15.3, 15.3, -1.5, 2.6, -7.5]}, "relaxation_volume_Å3": {"r²SCAN": 12.7, "HSE06": 12.6, "PBEsol": 12.7, "DD-r²SCAN": 12.2}, "relaxation_volume_with_the_Fermi_level_at_the_conduction_band_Å3": {"r²SCAN": 20.6, "HSE06": 20.6, "PBEsol": 20.4, "DD-r²SCAN": 20.3}}, "saddle": {"charge": 1, "net_spin_μB": 0, "structure_in_r²SCAN": {"point_group_within_0.1_Å": "m", "in_words": "One F lies between the sites, with 1 Be at 1.48 Å and 1 O at 1.67 Å. One Be has 1 F at 1.48 Å and 2 O at 1.51 Å, and lies 0.57 Å from a site of Be, which in the perfect crystal has 4 neighbours at a mean 1.65 Å. The host's other largest moves are O by 0.54 Å and O by 0.33 Å. The largest moments, in μB, are -0.33 on O and 0.29 on O.", "nearest_atoms_Å": ["Be 0.00 0.70 -0.24", "F 0.00 -0.70 0.24", "O -1.40 1.04 -0.71", "O 1.40 1.04 -0.71", "O 0.00 -1.91 -0.91", "O 0.00 0.29 1.80"]}, "Bader_charges_and_volumes_in_r²SCAN": "F -0.50 e and 8.1 Å³; Be +1.76 e and 1.4 Å³", "elastic_dipole_eV": {"r²SCAN": [9.7, 22.2, 20.0, 2.2, 0.0, 0.0], "HSE06": [10.1, 22.7, 19.1, 2.4, 0.0, 0.0]}, "relaxation_volume_Å3": {"r²SCAN": 12.3, "HSE06": 12.2}, "relaxation_volume_with_the_Fermi_level_at_the_conduction_band_Å3": {"r²SCAN": 20.2, "HSE06": 20.2}}, "hop": {"largest_moves_between_its_ends": "F by (0.4, 0.8, 1.3) Å and O by (-0.8, 0.4, 1.0) Å", "barrier_eV": {"r²SCAN": 2.22, "HSE06": 2.71}, "migration_dipole_eV": {"r²SCAN": [-9.4, 3.0, 4.8, 2.2, 0.0, 0.0], "HSE06": [-9.1, 3.5, 3.9, 2.4, 0.0, 0.0]}, "migration_volume_Å3": {"r²SCAN": -0.4, "HSE06": -0.4}, "slopes_of_the_barrier": {"meV_per_%_of_biaxial_strain": {"(0 0 1)": {"r²SCAN": 81, "HSE06": 70}}, "meV_per_%_of_strain_under_uniaxial_stress": {"[1 0 0]": {"r²SCAN": 108, "HSE06": 105}, "[1 1 0], [0 1 0]": {"r²SCAN": -8, "HSE06": -13}}}, "classical_rates_with_an_assumed_prefactor_of_1e13_per_s": {"at_400_°C": {"log10_of_hops_per_s": {"r²SCAN": -3.6, "HSE06": -7.3}, "factor_at_1_GPa_of_pressure": {"r²SCAN": 1.0, "HSE06": 1.0}, "range_of_the_methods_in_decades": 3.7}}}, "agreement_of_the_methods": "Each of the defect's volumes and slopes has 2 to 4 methods. Of the 7 that aren't close to zero, they agree on every sign, and their range is a median 3% of the largest size.", "series_in_r²SCAN": {"hydrostatic_pressure": {"volume_change_%": [-1.5, 0.0, 1.5], "pressure_GPa": [3.47, 0.0, -3.27], "lowest_form": {"mean_distance_from_F_to_its_3_nearest_Be_Å": [1.711, 1.722, 1.732]}, "saddle": {"mean_distance_from_F_to_its_1_nearest_Be_Å": [1.472, 1.478, 1.484]}, "barrier_eV": [2.209, 2.217, 2.225]}, "biaxial_strain_on_(0 0 1)": {"strain_%": [-2.0, -1.0, 0.0, 1.0, 2.0], "stress_GPa": [-12.19, -5.82, 0.0, 5.32, 10.16], "volume_change_per_unit_strain": 1.65, "lowest_form": {"mean_distance_from_F_to_its_3_nearest_Be_Å": [1.79, 1.718, 1.722, 1.727, 1.733]}, "saddle": {"mean_distance_from_F_to_its_1_nearest_Be_Å": [1.468, 1.472, 1.478, 1.483, 1.487]}, "barrier_eV": [2.122, 2.133, 2.217, 2.293, 2.359]}, "uniaxial_stress_along_[1 0 0]_unless_another_is_named": {"strain_%": [-1.0, 0.0, 1.0], "stress_GPa": [-4.33, 0.0, 4.08], "volume_change_per_unit_strain": 0.62, "lowest_form": {"direction": ["[1 1 0]", null, "[1 0 0]"], "mean_distance_from_F_to_its_3_nearest_Be_Å": [1.713, 1.722, 1.72]}, "saddle": {"direction": ["[1 0 0]", null, "[1 1 0]"], "mean_distance_from_F_to_its_1_nearest_Be_Å": [1.475, 1.478, 1.479]}, "barrier_eV": [2.215, 2.217, 2.259]}}, "run_times": ["r²SCAN relaxation and search for lower states of the perfect supercell, in the DFT code (224 atoms): 176 s on 8 vCPUs (AMD EPYC).", "r²SCAN relaxation and search for lower states, in the DFT code, 2 runs (225 atoms): 135 to 213 s each on 8 vCPUs (AMD EPYC 9755).", "r²SCAN relaxations and searches for lower states under strain of the perfect supercell, in the DFT code, 4 runs (224 atoms): 253 to 613 s each on 8 vCPUs (AMD EPYC).", "r²SCAN relaxations and searches for lower states under strain, in the DFT code (225 atoms): 979 s on 8 vCPUs (AMD EPYC 9755).", "r²SCAN saddle search and search for lower states, in the DFT code (225 atoms): 2,897 s on 8 vCPUs (AMD EPYC 9755).", "r²SCAN saddle searches and searches for lower states under strain, in the DFT code (225 atoms): 2,875 s on 8 vCPUs (AMD EPYC 9755).", "HSE06 relaxation and search for lower states of the perfect supercell, in the DFT code (224 atoms): 24 s on one H200.", "HSE06 relaxation and search for lower states, in the DFT code (225 atoms): 24 s on one H100.", "HSE06 saddle search and search for lower states, in the DFT code (225 atoms): 145 s on one H100.", "PBEsol relaxation and search for lower states of the perfect supercell, in the DFT code (224 atoms): 72 s on 8 vCPUs (AMD EPYC).", "PBEsol relaxation and search for lower states, in the DFT code (225 atoms): 78 s on 8 vCPUs (AMD EPYC 9755).", "PBEsol saddle search and search for lower states, in the DFT code (225 atoms): 991 s on 8 vCPUs (AMD EPYC 9755).", "DD-r²SCAN relaxation and search for lower states of the perfect supercell, in the DFT code (224 atoms): 37 s on one H200.", "DD-r²SCAN relaxation and search for lower states, in the DFT code (225 atoms): 40 s on one H100.", "DD-r²SCAN saddle search and search for lower states, in the DFT code (225 atoms): 217 s on one H100."]}